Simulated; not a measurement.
{"formula": "BiSI", "space_group": "Pnma", "property": "relaxed structure and ground state", "method": {"name": "AM05", "program": "VASP 6.6.1", "in_general": "The crystal is relaxed with density functional theory in VASP, a plane-wave PAW code, using AM05, a GGA functional, with spin. DFT starts from a learned potential's guess (PET-MAD or PET-OMat) where that lies near the starting structure, and from the starting structure too where the guess goes far. A few collinear magnetic orders are tried wherever a moment survives, and the relaxation keeps the starting symmetry unless such an order lowers it. All this is at 0 K, for perfectly ordered crystals, without zero-point energy, spin–orbit coupling, a Hubbard U or long-range dispersion forces. VASP gives the energies, forces and stresses, and our own optimiser moves the atoms and the cell, with the stress corrected for the finite cutoff.", "caveats": ["Spin–orbit coupling, which is left out, may narrow this gap. In our tests on 266 insulators with bismuth, pooled over methods from PBE and r²SCAN to hybrids and G₀W₀, it took 0.45 eV off the gap in the median, and up to 1.7."]}, "values": {"volume_Å3_per_atom": 33.3, "density_g_per_cm3": 6.12, "band_gap_eV": 1.81, "least_direct_gap_eV": 1.87, "magnetic_order": "none"}, "structure": {"cell": {"a": 8.64, "b": 4.128, "c": 11.202}, "sites": [["Bi", "4c", 0.1105, 0.25, 0.1231], ["S", "4c", 0.3345, 0.25, 0.4677], ["I", "4c", 0.5376, 0.25, 0.8086]], "relaxed_in": "AM05", "starting_structure": "a measured one from the Crystallography Open Database", "before_relaxation": {"space_group": "Pnma", "cell": {"a": 8.46, "b": 4.14, "c": 10.15}, "sites": [["Bi", "4c", 0.13, 0.25, 0.127], ["S", "4c", 0.325, 0.25, 0.46], ["I", "4c", 0.48, 0.25, 0.82]]}}, "measured": ["Measured at an unlisted temperature: a = 8.460 Å, b = 4.140 Å and c = 10.150 Å (Dönges, Zeitschrift für anorganische und allgemeine Chemie 263, 112, 1950; COD 1535800). The relaxed volume is 12.4% larger. In the measured cell, the relaxed fractional coordinates put every atom within 0.51 Å of its measured place."], "notes_on_the_results": {"notes": ["Relaxed BiSI: space group Pnma, 12 atoms in the primitive cell, 33.30 Å³ per atom, 6.12 g/cm³", "Neighbours: Bi has 3 S (1 at 2.59 and 2 at 2.74 Å) and 4 I (2 at 3.20 and 2 at 3.75 Å). S has 3 Bi (1 at 2.59 and 2 at 2.74 Å). I has 4 Bi (2 at 3.20 and 2 at 3.75 Å, the nearest two 80° apart). The shortest Bi–Bi distance is 3.94 Å.", "The strongest bonds, judged by their lengths, form chains, and the shortest contact between those is S–I at 3.59 Å.", "DFT ends in this structure both from the starting structure and from a learned potential's guess.", "Elemental S couldn't be calculated in AM05, so there is no formation energy.", "Magnetism: no moments survive from a start with parallel spins.", "Band gap (AM05): 1.81 eV, indirect, from a point near k = (0.46, 0.12, 0) to a point near k = (0.22, 0, 0.32). The least direct gap is 1.87 eV, at a point near k = (0.11, 0, 0.25). Spin–orbit coupling, which is left out, may narrow this gap. In our tests on 266 insulators with bismuth, pooled over methods from PBE and r²SCAN to hybrids and G₀W₀, it took 0.45 eV off the gap in the median, and up to 1.7. Here k is in the reciprocal axes of the conventional cell."]}, "run_times": {"this_calculation": ["VASP, AM05 single point, 2 runs (12 atoms, 16 k-points, spin-polarised, light settings): 38 to 53 s each on 16 vCPUs (AMD EPYC).", "The learned potential PET-OMat, finite-difference Hessian to precondition DFT's relaxation, 4 runs (12 atoms): 7 to 8 s each on 4 vCPUs (Intel Xeon), summing to 31 s.", "VASP, AM05 relaxation, 4 runs (12 atoms): from 2.6 min (16 k-points, 6 steps) to 3.6 min (60 k-points, 4 steps) on 16 vCPUs, summing to 12 min.", "VASP, AM05 single point with band energies (12 atoms, 30 k-points, bands at 152 k-points): 6.0 min on 16 vCPUs (Intel Xeon).", "Together these used 5.3 vCPU-hours."]}}